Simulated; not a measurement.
{"formula": "CaNiIn2", "space_group": "Cmcm", "property": "surface energy and work function", "of": {"face": "(1 0 0)", "termination": "CaNiIn2, with CaNiIn2 at 2.16 Å beneath it as cut"}, "method": {"name": "r²SCAN on a slab", "program": "dft", "known_error": "In our r²SCAN tests, work functions were 0.2 eV too low on average and up to 0.7 (37 faces of 16 crystals), and five elements' mean surface energies within 21% of measurement; compounds' are untested."}, "notes": ["The slab has no spin, so any moment that Ni would take up at the face is left out.", "The surface stress is rough: in our test on one face of a metal, it went from 0.8 to 1.9 N/m with the mesh and the thickness.", "The cut breaks 20.3 Ca–In (3.29 to 3.43 Å), 10.1 Ni–In (2.71 Å), 5.1 Ca–Ni (3.17 Å) and 5.1 In–In (3.09 Å) bonds per nm², for the two new faces together.", "The slab is bare and stoichiometric. A learned potential (PET-OMat) chose its cut and starting positions, from which r²SCAN relaxed it. A reconstruction may have been missed, and no other thickness was tried."], "structure": {"cell": {"a": 4.315, "b": 10.465, "c": 7.549}, "sites": [["Ca", "4c", 0, 0.0599, 0.25], ["Ni", "4c", 0, 0.7817, 0.25], ["In", "8f", 0, 0.3484, 0.0528]], "relaxed_in": "r²SCAN", "starting_structure": "a calculated one from the Materials Project", "slab": {"atoms": 40, "thickness_A": 10.8, "surface_cell": {"a": 7.55, "b": 10.46, "gamma": 90.0}}}, "values": {"surface_energy_J_per_m2": 1.11, "work_function_eV": 3.8, "tensile_surface_stress_averaged_over_directions_N_per_m": 0.8, "outer_atoms_move_out_from_slab_middle_A": {"Ca": -0.08, "Ni": -0.2, "In": 0.02}}, "ground_state": {"method": "r²SCAN", "program": "dft", "energy_above_hull_meV_per_atom": 2, "magnetic_order": "none"}, "run_times": {"this_property": ["The learned potential PET-OMat, first guess at the structure, which DFT may not use (8 atoms): 8 s on 4 vCPUs (AMD EPYC).", "The learned potential PET-OMat, screening and relaxations of candidate slabs, 3 runs (at most 112 atoms): from 27 s (1 face) to 2.7 min (14 faces) on 16 vCPUs (AMD EPYC), summing to 3.7 min.", "r²SCAN relaxation in a fixed cell, 3 runs (cell with vacuum, 4 steps): from 29 s (24 atoms, 45 k-points) to 53 s (40 atoms, 20 k-points) on 16 vCPUs (AMD EPYC), summing to 1.9 min.", "r²SCAN single point, 6 runs: from 18 s (8 atoms, 1,352 k-points) to 63 s (8 atoms, 1,488 k-points) on 16 vCPUs (AMD EPYC), summing to 3.8 min.", "Together these used 2.5 vCPU-hours.", "These runs were for 3 cuts of its faces together."]}}